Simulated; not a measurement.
{"formula": "CsLiPuBr6", "space_group": "P-31c", "property": "magnetic ground state among collinear orders", "method": {"name": "r²SCAN+U (U = 1 eV on Pu)", "program": "dft", "known_error": "Our tests don't give its error for the magnetic order of a compound of Np or Pu, and it can choose the wrong order, or give one to a crystal that really has none."}, "notes": ["The moments are spins alone, and a site's is that within a sphere whose radius is about 0.4 of its atom's shortest bond.", "The values with spin–orbit coupling rest on a further run, with no atom moved and the spins started along c. All the others leave it out. A small change in an actinide's spin doesn't show that the coupling matters little.", "The moments on plutonium are the spins alone, without the orbital moment, which opposes the spin and is usually as large or larger. The real moments on plutonium, and their order, may be quite different, or they may vanish."], "caution": "Some of these results are doubtful; see the notes after them.", "values": {"magnetic_order": "ferromagnetic", "kind_of_order_is_decided_in_this_method": false, "net_moment_μB_per_formula_unit": 4.0, "magnetisation_T": 0.13, "site_moments_μB": {"Pu": 4.03, "Br": -0.04}, "with_spin_orbit": {"sizes_of_spin_moments_μB": {"Pu": 3.83}, "net_spin_moment_μB_per_formula_unit": 3.86}, "without_it_on_the_same_k_points": {"sizes_of_spin_moments_μB": {"Pu": 4.03}, "net_spin_moment_μB_per_formula_unit": 4.0}, "list_of_orders": [{"order": "parallel spins", "energy_meV_per_magnetic_atom": 0}, {"order": "spins opposed in none of the Pu–Pu pairs at 7.05 Å and half at 9.33 Å", "energy_meV_per_magnetic_atom": 0.0}, {"order": "spins opposed in none of the Pu–Pu pairs at 7.05 Å and all at 9.33 Å", "energy_meV_per_magnetic_atom": 0.1}, {"order": "spins opposed in 2/3 of the Pu–Pu pairs at 7.05 Å and half at 9.33 Å", "energy_meV_per_magnetic_atom": 0.1}]}, "structure": {"cell": {"a": 7.049, "c": 16.799}, "sites": [["Cs", "2b", 0, 0, 0], ["Li", "2c", "1/3", "2/3", 0.25], ["Pu", "2d", "2/3", "1/3", 0.25], ["Br", "12i", 0.0012, 0.3655, 0.6531]], "relaxed_in": "r²SCAN+U (U = 1 eV on Pu)", "starting_structure": "a calculated one from the Alexandria database"}, "ground_state": {"method": "r²SCAN+U", "program": "dft", "energy_above_hull_meV_per_atom": 33}, "notes_on_the_results": {"notes": ["By their coarse meshes of k-points, the list's energies can be several meV off.", "The magnetic order is undecided, since the lowest states are too close to rank with confidence. One of them has opposed spins and no net moment, and the values are for another. The spins lie 7.0 Å or more apart and hardly couple, so they would be paramagnetic at all but the lowest temperatures.", "This is the lowest state found from six collinear starts. The list's distances and energies, per Pu, are from rougher runs with fewer k-points, on the structure relaxed from parallel spins. The list leaves out further states, from +0.1 up.", "The electrons with a U may settle in several states, and this is the lowest that a search found in this cell. A run that starts from free atoms' orbitals, with high parallel spins, ends instead in another insulating state. That lies 23 meV per atom above the lowest state that a search of the orbitals finds, with both on a starting guess that a learned potential had relaxed and DFT hadn't."]}}